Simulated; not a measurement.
{"formula": "Fe3Si", "space_group": "Fm-3m", "property": "Bader charges", "method": {"name": "r²SCAN, with Bader's analysis of the density", "program": "our DFT code", "known_error": "In our tests on over 100 crystals, our DFT code's and VASP's mean charges of an element differed by 0.01 e in the median, and by about 0.3 e at most, in perchlorates, where our DFT code's match a calculation with all the electrons."}, "notes": ["Sites are numbered by element in the order of the structure's list, and are given only where an element's atoms differ by 0.05 e or more.", "A Bader charge is not an oxidation state: in a salt it's usually smaller, and in an alloy it also counts how the atoms share the space.", "Our own script averages the atoms' charges, and gives any maximum of the density on a bond between two like atoms of a non-metal or metalloid to those atoms.", "Electrons between the atoms, as in an electride, count as an atom's unless the density has a maximum there.", "The remaining notes are on the crystal's structure and ground state.", "A real form can lie above another if it is made at high pressure or temperature. DFT can also misrank two forms, as r²SCAN puts rutile above anatase, and hcp Co above bcc.", "r²SCAN puts the magnetic metals Cr, Fe and Co too low in energy beside many of their compounds, so one that has been made can seem unstable, most of all where that element is among its competing phases.", "r²SCAN can give a metal moments that are too large, or that the real one lacks, and can choose the wrong order."], "structure": {"cell": {"a": 5.621}, "sites": [["Fe", "4a", 0, 0, 0], ["Fe", "8c", 0.25, 0.25, 0.25], ["Si", "4b", 0.5, 0.5, 0.5]], "relaxed_in": "r²SCAN", "starting_structure": "a measured one from the Crystallography Open Database"}, "values": {"mean_charges_e": {"Fe": 0.05, "Si": -0.14}, "charges_of_unlike_sites_e": {"Fe1": 0.22, "Fe2": -0.04}, "mean_basin_volumes_Å3": {"Fe": 10.6, "Si": 12.5}}, "ground_state": {"method": "r²SCAN", "program": "our DFT code", "energy_above_hull_meV_per_atom": 15, "magnetic_order": "ferromagnetic"}, "notes_on_the_results": {"notes": ["The remaining notes are on the crystal's structure and ground state.", "The crystal lies 15 meV per atom above another structure of this formula, one from our own calculations in space group Pm-3n."]}, "run_times": {"this_property": ["Our DFT code, r²SCAN single point with Bader charges (4 atoms, 17×17×17 k-mesh, spin-polarised): 21 s on 4 vCPUs (AMD EPYC)."]}}